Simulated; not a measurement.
{"formula": "Bi12GeO20", "space_group": "I23", "property": "core-level binding energy in X-ray photoemission", "of": {"line": "O 1s"}, "method": {"name": "HSE06 without the valence electrons' spin–orbit coupling, with a core electron taken out of one atom in a supercell of 33 atoms, and the valence electrons relaxed (ΔSCF)", "program": "dft", "known_error": "In our tests without moments, this calculation in HSE06 missed 25 measured lines of B to Ti by 0.45 eV on average, mostly on the low side."}, "notes": ["The hole leaves the supercell charged. The DFT code adds 0.45 eV for its periodic images, with the electrons' permittivity of 5.7 that it gives in r²SCAN.", "Counted from the valence band's top, an energy tells as much of that top as of the atom's charge, and a spectrum that is counted from the Fermi level would lie higher.", "The sites of O are numbered as the structure lists them, and a value without a site is the mean over its atoms.", "The energies are the calculation's own, with no measured line to set their scale. In the supercell, the DFT code's search for a lower state of the electrons was off. Satellites, vibrations and surfaces are left out.", "The remaining notes are on the crystal's structure and ground state.", "With spin–orbit coupling a gap in r²SCAN is usually too narrow, so it needn't be nearer the real one than the gap without."], "caution": "The crystal's structure or ground state is in some doubt; see the notes after the results.", "values": {"binding_energy_from_the_valence_band_top_eV": 526.81, "binding_energy_from_the_valence_band_top_by_site_eV": {"O1": 526.74, "O2": 526.93, "O3": 526.79}, "counted_from": "the valence band's top"}, "structure": {"cell": {"a": 10.191}, "sites": [["Bi", "24f", 0.0165, 0.1762, 0.6813], ["Ge", "2a", 0, 0, 0], ["O", "8c", 0.1003, 0.1003, 0.1003], ["O", "8c", 0.3049, 0.3049, 0.3049], ["O", "24f", 0.0127, 0.3663, 0.2515]], "relaxed_in": "r²SCAN", "starting_structure": "a measured one from the Crystallography Open Database"}, "ground_state": {"method": "r²SCAN", "program": "dft", "energy_above_hull_meV_per_atom": 0, "magnetic_order": "none"}, "notes_on_the_results": {"notes": ["The same calculation in plain r²SCAN gives a mean of 528.03 eV. Part of that difference is the core's own, and alike in all of the element's crystals.", "The remaining notes are on the crystal's structure and ground state.", "The ground state's band edges weren't searched for again with spin–orbit coupling, so its gap with that may be too wide.", "Without spin–orbit coupling, a wide gap in r²SCAN of an oxide of Bi is typically within about 10% of the measured edge of absorption."]}, "run_times": {"this_property": ["HSE06 single point (33 atoms, 2×2×2 k-mesh): 41 s on 16 vCPUs (AMD EPYC).", "r²SCAN DFPT permittivity and Born charges with their ground state (33 atoms, 32 k-points, 160-point k-mesh for the field's response in a reduced basis): 8.1 min on 16 vCPUs (AMD EPYC).", "pydefect, image-charge correction: 2 s on 4 vCPUs (Intel Xeon).", "HSE06 ΔSCF core-level binding energy from a ground state and a spin-polarised core-hole run, 3 runs (33 atoms, 2×2×2 k-mesh): 2.5 to 7.6 min each on 16 vCPUs (AMD EPYC), summing to 13 min.", "r²SCAN single point (33 atoms, 2×2×2 k-mesh): 5 s on 4 vCPUs (AMD EPYC).", "r²SCAN ΔSCF core-level binding energy from a ground state and a spin-polarised core-hole run, 3 runs (33 atoms, 2×2×2 k-mesh): 11 to 17 s each on 16 vCPUs (AMD EPYC), summing to 40 s.", "Together these used 6.0 vCPU-hours."]}}